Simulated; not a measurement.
{"film": "amorphous Ga–Zn oxide (Ga:Zn = 1:5)", "defect": "one Cl in place of an O", "series": "Cl atoms in place of O in amorphous Ga–Zn oxide (Ga:Zn = 1:5), from site to site", "method": "Plane-wave PAW DFT in our DFT code, at the one k-point (¼, ¼, ¼) and at the film's own fixed lattice. r²SCAN found the structures, with the middle of a smooth cutoff at 330 eV in the searches and then at 540 eV. HSE06, DD-PBE0 and HISS are single points at those structures, at 510 eV. DD-PBE0 has 1/ε∞ = 0.288 of exact exchange, by the film's calculated ε∞, and HISS is a double range-separated hybrid. An even number of electrons was relaxed without spin, and then tested for a lower magnetic state in r²SCAN, but not in the hybrids. \"HSE06, relaxed\" is no single point, but has each structure converged again in HSE06. At each charge DFT relaxed starting structures about the site. Where a first round of those gave a form of the wanted sort, with an even number of electrons, a learned potential proposed more. The lowest form of that sort was taken, which needn't be the lowest in the cell. Where hops were searched, it then settled, step by step, into any lower minimum that it reaches with its charge kept, either over less than 0.2 eV or, if that minimum is no hop away, by a way no higher than its lowest hop. The film wasn't annealed about it. At +1 it's the ion Cl⁻ at the chosen O's site, or within 2.5 Å of it. At −1, r²SCAN searched for a form that traps two further electrons on metals, of which one lies within 4.2 Å of that site or of the ion. Where there is none, or the level (+1/−1) lies over the conduction edge, it's a shallow donor as far as this search shows, and any such trap is at most metastable. Its starts had the ion at or beside its site, so that form and level are for an ion that has had no time to diffuse away. Parting into a neutral vacancy and a distant ion is often lower, and is estimated apart, where both were calculated. That adds the vacancy's formation energy to that of the added ion that is its cell's lowest in r²SCAN, with no interaction or barrier. Charge 0 wasn't searched, since all three traps of one electron that we tested gave it to the band in a larger cell. A hop moves the defect by over 1.5 Å, or changes which anions are bonded to each other. It keeps its charge all the way, and in r²SCAN has a barrier back of at least 0.15 eV. Ways on which the charge leaves for a band weren't aimed at, and don't count. A move of under 2.5 Å counts only if the ion both loses a metal and gains one. Changing places with an O was hardly searched. A hop may only cross the void that it's in, and leaving that can take several times as much, so the lowest doesn't show how mobile it is. Its hops were aimed at places between the film's atoms. Most leave its own site vacant, though an O may move in. Those by way of a second vacancy, which may be far lower, weren't searched. A hop's barrier is r²SCAN's highest saddle over the start, with no zero-point energy or correction for images. Where it has several, those within 0.1 eV of that one were tested too, and some lower ones, as where its prefactor is large. Its rate adds the waiting time over any of them that lengthens the wait by a quarter or more in some method. An untested one may still be the slowest. A rate is along that one way, and counts no time in any minimum but the start. A hop's end may fall further. A single hop may be undone, so these aren't the activation energies of diffusion. Climbing-image nudged elastic bands (NEBs) ran towards the likeliest neighbouring minima. A saddle was sought at each hump, and any that converged was relaxed down both sides, until saddles, or NEBs with no hump, joined the two ends, or a few rounds had run. The lowest hops found are given, with each sort of end in turn. Rates are from harmonic transition-state theory with quantum modes and no thermal expansion, times Skodje and Truhlar's tunnelling factor for a parabolic barrier. A prefactor is one saddle's rate divided by exp(−barrier/kT), so it includes the zero-point energy, which the barrier leaves out. Every method's rate has r²SCAN's prefactor, in which any other mode within 15 cm⁻¹ of zero counts as 15. The modes are the whole cell's, at the lower cutoff. Structures and charges are r²SCAN's. A way that was still unjoined after a few rounds of NEBs was dropped, unless those put it under every joined hop, in which case more were run. In, Ga and Zn count as bonded to O, F or N within 2.65, 2.35 and 2.5 Å, and to Cl within 0.35 more. Two anions are bonded within 2.1 Å, or 2.3 with Cl. A metal's count of O leaves out an added O₂. Its bond to O is broken or made if it passes that length by 0.15 Å on both sides.", "film's_making": "The film is modelled by 7 cubic, periodic and stoichiometric cells of 150 atoms, with no surface and no hydrogen of their own. A learned potential cooled each from a melt, at 30 K/ps from 1,900 to 700 K, at no pressure. Most compositions were cooled more slowly, but those like this one then tend to crystallise. 1 more of this film's cells was dropped for beginning to crystallise. r²SCAN relaxed the cells to zero pressure, though a cube keeps a shear stress of about 1 GPa, and aged them: it put a vacancy (neutral, and +2) or a proton at each O, or a hydride beside each metal atom, relaxed, undid that and relaxed again, and kept any form that was over 0.04 eV lower with no O–O or metal–metal bond. A wider search can still find lower ones. A sputtered or ALD film isn't made so, and its structure may differ.", "known_errors": "At 14 sites of seven such defects in two compositions, r²SCAN's search was repeated with about twice the starts and paths. Two, of F and Cl in an O's place, found lower starts and hadn't ended. Of the others' 14 lowest barriers, eight stayed within 0.05 eV, and six fell, by 3 to 23%, so a lower hop is often missed. Converged again in cells four times as large, in r²SCAN at the lower cutoff, 13 barriers moved by 0.06 eV (root mean square; 4% of their mean), and one of them by about 20%. Another, which moves 26 atoms, didn't converge there. At the same structures, 94 r²SCAN barriers, none of them O₂'s, differed in VASP by 0.05 eV (root mean square; 4% of their mean), and the oxide ion's by 9%. Against the RPA at the same structures, 131 barriers of F, Cl, N₂ and the oxide ion differed by 8% in r²SCAN, 4% in HSE06, 5% in DD-PBE0 and 14% in HISS (root mean squares, over their mean of 1.3 eV). These defects' prefactors weren't tested, and nor was the harmonic approximation.", "lab_check": "We know of no measured barrier or rate that is surely this defect's, so these values are unchecked.", "cell": {"atoms": "Ga12 Zn60 O78", "side_Å": 12.24, "film's_density_g/cm³": 5.27}, "site": "cell 6, site 100 (GaZn2), an O that was chosen at random, apart from its cell's others, though its defect then led to a lower form of the cell", "charges": [{"charge": "+1", "start": {"it_is": "a chloride ion", "its_anions": [{"atom": "Cl", "its_metals_(and_how_many_O_each_has)": "Zn at 2.32 Å (3 O), Zn at 2.39 Å (4 O), Zn at 2.76 Å (3 O)", "Bader_charge_e": -0.64}]}, "search": "18 relaxations at neighbouring places, 13 NEBs and 7 saddles, some of which may be the same", "hops": [{"hop": "Cl moves to another place", "its_move_Å": 4.9, "its_metals": {"kept": "Zn", "lost": "Zn2", "gained": "Zn2"}, "from_its_site_at_the_start_and_the_end_Å": [0.3, 5.0], "an_O_ends_within_1_Å_of_where_it_was": false, "saddles_on_the_way": 1, "film's_change": {"furthest_move": "Cl by 4.90 Å", "move_over_0.5_Å": "1 Cl, 5 O, 1 Ga and 4 Zn", "bonds_broken": "4 Zn–O", "bonds_made": "3 Zn–O"}, "saddle": {"its_unstable_mode_moves_most": "Cl", "its_anions": [{"atom": "Cl", "its_metals_(and_how_many_O_each_has)": "Zn at 2.21 Å (3 O), Zn at 2.71 Å (4 O), Zn at 2.80 Å (4 O)", "Bader_charge_e": -0.66}], "atoms_within_3.5_Å_of_the_moving_Cl_xyz": "Cl 0.00 0.00 0.00; Zn -0.23 -1.96 -1.00; O -1.33 1.76 -1.56; Zn 1.88 -0.93 1.71; O 1.05 -2.40 0.76; Zn 0.22 1.90 2.04; O 1.05 2.75 0.34; Zn 0.40 2.56 -1.55; O 0.95 0.31 2.87; Ga -1.35 0.40 -2.74; O -1.78 1.91 1.77; O -1.36 -1.44 -2.55; Zn -2.39 2.18 -0.05; Zn 2.75 1.91 -0.22; O 3.28 0.37 0.99; O 2.18 1.63 -2.17", "imaginary_wavenumber_cm⁻¹": 82}, "end": {"it_is": "a chloride ion", "its_anions": [{"atom": "Cl", "its_metals_(and_how_many_O_each_has)": "Zn at 2.26 Å (3 O), Zn at 2.53 Å (3 O), Zn at 2.72 Å (4 O)", "Bader_charge_e": -0.65}]}, "end_over_the_start_eV": {"r²SCAN": 0.65, "HSE06": 0.64, "DD-PBE0": 0.6, "HISS": 0.51, "HSE06, relaxed": 0.64}, "barrier_eV": {"r²SCAN": 2.33, "HSE06": 2.34, "DD-PBE0": 2.33, "HISS": 2.37, "HSE06, relaxed": 2.34}, "barrier's_range_across_methods": {"eV": 0.04, "percent_of_their_mean": 2}, "zero-point_change_eV": 0.02, "rates": {"100 °C": {"prefactor_THz": 0.37, "log10_of_the_rate_per_second": {"r²SCAN": -20.0, "HSE06": -20.1, "DD-PBE0": -19.9, "HISS": -20.4, "HSE06, relaxed": -20.1}, "range_in_decades": 0.5}, "250 °C": {"prefactor_THz": 0.41, "log10_of_the_rate_per_second": {"r²SCAN": -10.9, "HSE06": -10.9, "DD-PBE0": -10.8, "HISS": -11.2, "HSE06, relaxed": -11.0}, "range_in_decades": 0.3}, "400 °C": {"prefactor_THz": 0.43, "log10_of_the_rate_per_second": {"r²SCAN": -5.8, "HSE06": -5.9, "DD-PBE0": -5.8, "HISS": -6.1, "HSE06, relaxed": -5.9}, "range_in_decades": 0.3}}}], "barriers_of_the_other_hops_that_were_found,_in_r²SCAN_at_the_lower_cutoff_eV": [2.44]}], "note_on_the_runs": "A run of rough relaxations has up to four, with the time of all and the steps of the longest.", "run_times": ["rough r²SCAN relaxations of a search, in our DFT code, 35 runs (150 atoms): 276 to 1,882 s each on 4 vCPUs (AMD EPYC, AMD EPYC 9755, Intel Xeon).", "rough r²SCAN bands, with their saddles and descents, in our DFT code, 77 runs (150 atoms): 134 to 4,298 s each on 4 vCPUs (AMD EPYC, AMD EPYC 9755, Intel Xeon).", "r²SCAN saddle search and single point, in our DFT code (150 atoms): 173 s on 8 vCPUs (AMD EPYC).", "single points in HSE06, DD-PBE0, HISS, with the search for lower states, in our DFT code, 2 runs (150 atoms): 35 to 40 s each on one H100.", "HSE06 saddle search and single point, in our DFT code (150 atoms): 23 s on one H100.", "r²SCAN relaxation and single point, in our DFT code (150 atoms): 211 s on 8 vCPUs (AMD EPYC 9755).", "HSE06 relaxation and single point, in our DFT code (150 atoms): 23 s on one H100.", "the whole cell's rough r²SCAN force constants, by finite differences, in our DFT code, 2 runs (150 atoms): 136 to 179 s each on one H100."]}